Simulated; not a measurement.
{"formula": "SrH2", "space_group": "P6_3/mmc", "property": "effective masses", "method": {"name": "r²SCAN without spin–orbit coupling or phonons, as the bare bands' conductivity masses, averaged over each edge's carriers at 300 K", "program": "The DFT code and BoltzTraP2 26.3.1", "known_error": "In our tests against HSE06 with spin–orbit coupling, r²SCAN's mean masses were 8% off for the electrons of 12 semiconductors and 13% off for the holes of nine, which were mostly too light."}, "notes": ["A carrier's mass is the harmonic mean over directions.", "The distance to the next band is the least at one k-point, among the states within 0.1 eV of the edge.", "The remaining notes are on the crystal's structure and ground state.", "A real form can lie above another if it is made at high pressure or temperature. DFT can also misrank two forms, as r²SCAN puts rutile above anatase, and hcp Co above bcc.", "The gap in r²SCAN is typically 20 to 30% too narrow, by our tests."], "values": {"electron_mass_mₑ": 0.45, "electron_masses_by_direction_mₑ": {"in the ab plane": 0.5, "along c": 0.38}, "electron_density_of_states_mass_mₑ": 1.1, "effective_density_of_conduction_states_at_300_K_per_cm3": 3e+19, "conduction_bottom_at": "H", "distance_to_the_next_conduction_band_eV": 0.0, "hole_mass_mₑ": 0.35, "hole_masses_by_direction_mₑ": {"in the ab plane": 0.25, "along c": 3.3}, "hole_density_of_states_mass_mₑ": 0.62, "effective_density_of_valence_states_at_300_K_per_cm3": 1.2e+19, "valence_top_at": "Γ", "distance_to_the_next_valence_band_eV": 1.22}, "structure": {"cell": {"a": 4.107, "c": 5.698}, "sites": [["Sr", "2c", "1/3", "2/3", 0.25], ["H", "2a", 0, 0, 0], ["H", "2d", "1/3", "2/3", 0.75]], "relaxed_in": "r²SCAN", "starting_structure": "a calculated one from the Materials Project"}, "ground_state": {"method": "r²SCAN", "program": "dft", "energy_above_hull_meV_per_atom": 45, "magnetic_order": "none"}, "notes_on_the_results": {"notes": ["Two bands meet at the conduction bottom, to within 5 meV.", "The remaining notes are on the crystal's structure and ground state.", "The crystal's relaxation began in space group Cmcm with 6 atoms in the primitive cell, and ended within 0.03 Å of the higher symmetry of space group P6_3/mmc.", "The crystal lies 45 meV per atom above another structure of this formula, a measured one (COD 4030810) in space group Pnma."]}, "run_times": {"this_property": ["r²SCAN single point with band energies, 6 runs (6 atoms, 96 k-points): from 4 s (bands at 1 k-point) to 7 s (bands at 320 k-points) on 4 vCPUs (AMD EPYC), summing to 35 s.", "BoltzTraP2, band interpolation and Boltzmann transport (6 atoms, 3 bands, 490 irreducible k-points): 10 s on 4 vCPUs (AMD EPYC).", "Together these used 3.0 vCPU-minutes."]}}